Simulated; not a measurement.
{"formula": "ZrCoGa", "space_group": "P-62m", "property": "dilute substitutional solute", "of": {"solute": "Cu"}, "method": {"name": "r²SCAN supercell, relaxed in a fixed cell and corrected for its strain", "program": "dft", "known_error": "In pure non-magnetic metals, plain r²SCAN missed 22 measured heats of solution by 0.13 eV on average and up to 0.5, 32 changes of volume by 0.6 Å³ and up to 3.8, with transition metals' the worst, and 18 bindings with a vacancy by 0.07 eV and up to 0.2, and all three heats at saturation were 0.3 to 0.7 eV too high; no compound was checked; no magnet was checked in this functional."}, "notes": ["One atom of Cu took the place of one of Co or Ga or Zr in a ferrimagnetic supercell of 54 atoms that repeats every 9.6 Å, and the atoms were relaxed in the fixed cell. Each of five unlike sites was calculated.", "An element's sites are numbered in the order in which the structure lists them.", "The remaining notes are on the crystal's structure and ground state.", "r²SCAN puts the magnetic metals Cr, Fe and Co too low in energy beside many of their compounds, so one that has been made can seem unstable, most of all where that element is among its competing phases.", "r²SCAN can give a metal moments that are too large, or that the real one lacks, and can choose the wrong order."], "caution": "The crystal's structure or ground state is in some doubt; see the notes after the results.", "values": {"replaces": "Co", "site": ["Co", "1a", 0, 0, 0], "heat_of_solution_from_its_element_eV": -0.22, "chemical_potential_of_the_replaced_atom_for_that_heat_from_its_element_eV": -0.14, "heat_of_solution_at_saturation_eV": -0.14, "change_of_volume_Å3_per_solute_atom": 1.9}, "structure": {"cell": {"a": 7.006, "c": 3.277}, "sites": [["Zr", "3f", 0.3998, 0, 0], ["Co", "1a", 0, 0, 0], ["Co", "2d", "1/3", "2/3", 0.5], ["Ga", "3g", 0.7348, 0, 0.5]], "relaxed_in": "r²SCAN", "starting_structure": "a calculated one from the Materials Project"}, "ground_state": {"method": "r²SCAN", "program": "dft", "energy_above_hull_meV_per_atom": 5, "magnetic_order": "ferrimagnetic", "kind_of_order_is_decided_in_this_method": false}, "notes_on_the_results": {"notes": ["Its heat of solution on Co1 is −0.22 eV, counted from fcc Cu (space group Fm-3m), so dissolving it gives off heat. That is for the growth of the host that favours the solute most, with a chemical potential, counted from the element at 0 K, of −0.14 eV for Co, in equilibrium with solid ZrGa from the Materials Project and solid Co₂ZrGa from the Materials Project. The heat would be −0.03 eV on Co2, 0.00 eV on Co2, 0.50 eV on Ga and 1.74 eV on Zr, in the growth that favours each. So those differences needn't be site preferences. The Cu prefers the site of Co1 to that of Ga by 1.10 eV where the host is grown poorest in Co or Zr, and the site of Co1 to that of Ga by 0.72 eV where it is poorest in Ga. At saturation the heat on Co1 is −0.14 eV, with chemical potentials, counted from the elements at 0 K, of −0.09 eV for Cu and −0.14 eV for Co, in equilibrium with solid ZrGa from the Materials Project, solid Co₂ZrGa from the Materials Project and solid ZrCuGa (structure by analogy). That heat depends on how stable solid ZrCuGa really is, for which only a predicted structure was used. With little or no cost even then, it may dissolve far beyond the dilute limit, or form a compound that isn't listed.", "With the Cu on Co1, relaxing moves the nearest atoms: 6 Ga by 0.01 Å outwards on average; 3 Zr by 0.05 Å outwards. The Cu ends 0.09 Å off the site, and as nearest neighbours has 6 Ga at 2.47 to 2.51 Å and 3 Zr at 2.86 Å. By the cell's stress and the host's bulk modulus, each atom of Cu would swell the crystal by 1.9 Å³, or 12% of a mean atom's volume. The Cu has next to no moment. It changes the crystal's net moment by −1.22 μB.", "On Co2 the Cu would change the volume by +2.0 Å³, and has 3 Ga at 2.61 Å and 6 Zr at 2.75 Å. On Co2 it would change the volume by +1.9 Å³, and has 3 Ga at 2.61 Å and 6 Zr at 2.75 Å. On Ga it would change the volume by −2.0 Å³, and has 4 Co at 2.52 to 2.64 Å and 6 Zr at 2.83 to 2.94 Å. On Zr it would change the volume by −6.2 Å³, and has 5 Co at 2.66 to 2.69 Å and 6 Ga at 2.79 to 2.88 Å.", "No site between the atoms was calculated. Each cell was relaxed again after the Cu had been pushed 0.3 Å off its place, so that no symmetry could hold it. That gained no more than 0.02 eV. A lower form may still have been missed. Zero-point motion and the entropy of vibrations are left out.", "The remaining notes are on the crystal's structure and ground state.", "The magnetic order is undecided, since most of the net moment is that of Co spins, alone or in chains or layers, on which the other spins' couplings largely cancel, and no order was obtained that differs only in that these alternate."]}, "run_times": {"this_property": ["Choice of a supercell: 2 s on 16 vCPUs (AMD EPYC).", "r²SCAN single point, 18 runs (spin-polarised): from 53 s (54 atoms, 3×3×3 k-mesh) to 13 min (54 atoms, 175 k-points) on 16 vCPUs (AMD EPYC), summing to 59 min.", "r²SCAN relaxation in a fixed cell, 15 runs (54 atoms, 3×3×3 k-mesh, spin-polarised): from 73 s (4 steps) to 3.8 min (5 steps) on 16 vCPUs (AMD EPYC), summing to 40 min.", "Together these used 27 vCPU-hours.", "Its runs, timed or not, include those on the perfect crystal, but not any shared ones behind its elements' energies and its competing phases."]}}